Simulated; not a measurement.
{"formula": "TaV2Ga2", "space_group": "P4/mbm", "property": "orbital make-up of the electronic states", "method": {"name": "r²SCAN, with Löwdin's projections of the states", "program": "our DFT code", "known_error": "In our tests on 61 crystals, our DFT code and VASP agreed within 0.05 eV on a centre and 1 point on a share nine times in ten, but another choice of orbitals often changes a share by 10 to 60% of itself, and typically moves a centre by 0.1 eV, or by 0.3 for an early metal's d and 0.7 for a metal's p."}, "notes": ["Our DFT code projects the states on free atoms' orbitals, made orthogonal by Löwdin's method, and our own script averages over energy, so counts and shares are approximate.", "A shell's centre is the mean energy of the middle 80% of its filled states, over all its element's atoms, and its marks are the means around their 10% and 90% points. Its count includes its share of the bonds, so a formally empty shell has one too.", "Energies are from the Fermi level, and states are counted down to −17 eV. A shell may have gaps between its marks, so its centre is a mean and needn't be a level. Weight in a distant band can pull a mark far out, and the centre too.", "Densities of states are of both spins, and are converged to about 5%, except beside narrow peaks and in dips. Those at the Fermi level are averaged over about 0.1 eV, so beside a steep edge they take in its tail.", "The rest of the states lies in shells that aren't named, such as most elements' outer s, or in no orbital, as between the atoms. Most metals' empty p shells aren't projected on, so their neighbours' counts and shares take in part of that weight.", "These states are calculated without spin–orbit coupling, which would split Ta 5d."], "caution": "The crystal's structure or ground state is in some doubt; see the notes after the results.", "structure": {"cell": {"a": 6.789, "c": 3.225}, "sites": [["Ta", "2a", 0, 0, 0], ["V", "4h", 0.1751, 0.6751, 0.5], ["Ga", "4g", 0.3738, 0.8738, 0]], "relaxed_in": "r²SCAN", "starting_structure": "a calculated one from the Alexandria database"}, "values": {"filled_shells": {"Ta 5d": {"electrons_per_atom": 4.0, "centre_eV": -1.91, "lower_mark_eV": -4.9, "upper_mark_eV": -0.5}, "V 3d": {"electrons_per_atom": 4.0, "centre_eV": -1.52, "lower_mark_eV": -4.1, "upper_mark_eV": -0.4}, "Ga 4s": {"electrons_per_atom": 1.1, "centre_eV": -7.25, "lower_mark_eV": -9.6, "upper_mark_eV": -3.6}, "Ga 4p": {"electrons_per_atom": 2.5, "centre_eV": -3.22, "lower_mark_eV": -7.1, "upper_mark_eV": -1.2}}, "states_at_the_fermi_level_per_eV_per_atom": 0.39, "mean_states_per_eV_per_atom_in_ranges_from_the_fermi_level": {"−1.5 to 0 eV": 0.98, "−0.3 to 0 eV": 0.48, "0 to 0.3 eV": 0.35, "0 to 1.5 eV": 0.71}, "shares_at_the_fermi_level_percent": {"V 3d": 69, "Ta 5d": 21, "Ga 4p": 6, "Ga 4s": 1, "the rest": 3}, "states_at_the_fermi_level_per_eV_per_atom_of_its_element": {"Ta 5d": 0.41, "V 3d": 0.66, "Ga 4s": 0.005, "Ga 4p": 0.057}}, "ground_state": {"method": "r²SCAN", "program": "our DFT code", "energy_above_hull_meV_per_atom": 68, "magnetic_order": "antiferromagnetic"}, "notes_on_the_results": {"notes": ["Within 1.5 eV of the Fermi level the density of states, per eV and atom and averaged over about 0.1 eV, is highest (1.42) at −1.15 eV. It stays above half of that from −2.33 to −0.38 eV, which reaches beyond those 1.5 eV. Within 1.5 eV of the Fermi level it is lowest (0.35) at +0.20 eV.", "The remaining notes are on the crystal's structure and ground state.", "Only some starts reach its moments, and DFT often gives such a metal moments that the real one lacks, so this one's may not be real."]}, "run_times": {"this_property": ["Our DFT code, r²SCAN single point with density of states (10 atoms, 396 k-points, 2,000-point k-mesh for the density of states, spin-polarised): 2.4 min on 16 vCPUs (AMD EPYC)."]}}